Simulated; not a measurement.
{"formula": "Cs2CdSn3Se8", "space_group": "P2_12_12_1", "property": "point defect", "of": {"defect": "Cs vacancy", "site": ["Cs", "4a", 0.249, 0.8787, 0.0499]}, "method": {"name": "HSE06 supercell at one k-point, with the atoms held where r²SCAN+rVV10 left them after a search in PBEsol, and corrected for its size", "program": "VASP 6.6.1, with our DFT code for the band gap and the permittivities, and pydefect 0.10.1 for the correction", "known_error": "This sort of defect wasn't checked systematically, but donors' levels deeper than 0.1 eV were 0.3 eV from measured ones on average, and anion vacancies' 0.5 eV; it binds localised holes less deeply than our study in r²SCAN, by up to 2 eV in the widest gaps."}, "notes": ["The remaining notes are on the crystal's structure and ground state.", "The gap in r²SCAN+rVV10 is typically 20 to 30% too narrow, by our tests."], "caution": "Some of these results are doubtful; see the notes after them.", "structure": {"cell": {"a": 7.962, "b": 12.67, "c": 18.559}, "sites": [["Cs", "4a", 0.2442, 0.1844, 0.1565], ["Cs", "4a", 0.249, 0.8787, 0.0499], ["Cd", "4a", 0.0169, 0.9978, 0.3461], ["Sn", "4a", 0.0077, 0.479, 0.6535], ["Sn", "4a", 0.2341, 0.4258, 0.9847], ["Sn", "4a", 0.2393, 0.4433, 0.3231], ["Se", "4a", 0.0088, 0.1163, 0.9499], ["Se", "4a", 0.0151, 0.107, 0.7376], ["Se", "4a", 0.0253, 0.8751, 0.2298], ["Se", "4a", 0.0337, 0.8682, 0.4587], ["Se", "4a", 0.2358, 0.6323, 0.1588], ["Se", "4a", 0.2352, 0.6239, 0.9542], ["Se", "4a", 0.2411, 0.8596, 0.8506], ["Se", "4a", 0.2411, 0.6418, 0.3546]], "relaxed_in": "r²SCAN+rVV10", "starting_structure": "a measured one from the Crystallography Open Database"}, "values": {"host_band_gap_eV": 2.02, "stable_charges": [0, -1], "further_charges_may_be_stable": true, "transition_levels": [{"charges": "0/-1", "above_valence_band_eV": null, "below_conduction_band_eV": null}]}, "ground_state": {"method": "r²SCAN+rVV10", "program": "our DFT code", "energy_above_hull_meV_per_atom": 0, "magnetic_order": "none"}, "notes_on_the_results": {"notes": ["Charges from +1 to −1 were calculated, in a supercell of 112 atoms whose images lie 15.0 Å apart. There, at one mean-value k-point, away from Γ, VASP relaxed six defect structures with PBEsol, and then, with r²SCAN+rVV10, the best at each charge that the defect held. A relaxation stops, often at its first step in the second functional, once it is predicted to gain under 4 meV more in the first or 8 meV in the second, and that gain is counted. One that runs out of steps may have up to 50 meV left. The size correction (after Kumagai and Oba) uses a static permittivity taken as 7.8 to 11.7 by axis. In our DFT code's perturbation theory with r²SCAN a polar vibration is too near zero in frequency to fix the permittivity, and that vibration is taken as real and very soft. Of two sites it is on the one that is lowest at a charge of −1, by 0.13 eV in PBEsol. Its other charges were started only there, and on another site its levels may differ.", "VASP then ran HSE06 on two of the defect's structures and on the perfect cell, with the atoms held. Those are the states that were stable in r²SCAN or might become so, and the hybrid hasn't tested any other charge. The valence-band top is the perfect cell's highest level, moved by r²SCAN's step from its k-point to the true top, and the gap of 2.0 eV is HSE06's by our DFT code. These values leave out spin–orbit coupling, which narrows the ground state's gap by 0.08 eV.", "As the Fermi level rises through the gap, the defect's charge goes from 0 to −1. (0/−1) isn't settled: at a charge of 0, the study in r²SCAN, with self-interaction taken out, traps its hole, and the hybrid binds it less than that study does, and by under 0.6 eV if at all, on a structure from that study. It isn't known whether the defect can turn positive.", "Counting from the valence-band top, the study from r²SCAN+rVV10's energies, in the same gap, has (0/−1) at 0.49 eV. That study's energy at a charge of 0 isn't plain r²SCAN's, whose self-interaction tends to spread a carrier. The trapped hole's energy is taken from its orbital, as calculated in the same structure without that carrier.", "At a charge of −1, its 9 nearest Se (at first 3.69 to 4.09 Å away) move by up to 0.2 Å outwards and 0.1 Å inwards, its nearest Cs (at first 4.35 Å away) moves about 0.4 Å inwards, its nearest Sn (at first 4.48 Å away) moves about 0.05 Å inwards, and its nearest Cd (at first 4.50 Å away) moves about 0.05 Å inwards.", "With self-interaction taken out, the study in r²SCAN traps a hole 0.49 eV from the valence-band top, at a charge of 0. Methods can differ by half an eV or more on such a carrier, even on one structure.", "These further numbers aren't settled. A state at a charge of 0 isn't counted, since a carrier is bound less than in r²SCAN with its self-interaction taken out. If it is counted, then by HSE06's own states, at 0 and −1, (0/−1) lies 0.22 eV above the valence-band top.", "No starting structure put a second hole into the first one's distortion, so a state with two may lie lower than any here, which would deepen its level or add one.", "The study in r²SCAN has these doubts, which the hybrid hasn't tested. With the Fermi level at the valence-band top, Cd on Cs's site and a distant vacancy of Cd together cost 0.7 eV less, so there this vacancy may turn into such a pair."]}, "run_times": {"this_property": ["Our DFT code, r²SCAN single point, 2 runs (56 atoms): 22 s (6 k-points) and 2.6 min (24 k-points) on 16 vCPUs.", "Our DFT code, r²SCAN single point with band energies, 3 runs (56 atoms, 6 k-points): from 2.4 min (bands at 27 k-points) to 6.4 min (bands at 14 k-points) on 16 vCPUs (Intel Xeon), summing to 13 min.", "Our DFT code, HSE06 single point with band energies (56 atoms, 4 k-points, bands at 1 k-point): 24 min on 32 vCPUs (Intel Xeon).", "Our DFT code, r²SCAN single point with band energies (56 atoms, 18 k-points, bands at 4 k-points): 55 s on 16 vCPUs (AMD EPYC).", "Our DFT code, r²SCAN DFPT Γ-point phonons, permittivity and Born charges with their ground state (56 atoms, 12 k-points, 24-point k-mesh for the density and further k-points of its own for the field's response): 31 min on 16 vCPUs (AMD EPYC).", "pydefect, finite-size charge corrections, 14 runs: 2 to 7 s each on 4 vCPUs, summing to 57 s.", "Its runs, timed or not, include those on the perfect crystal, and the semilocal search for the defect's structures."]}}